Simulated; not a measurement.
{"material": "amorphous Ca₀.₇Ti₀.₃O₀.₇₉N₀.₃₄ on GaN", "family": "amorphous insulators on GaN and silicon carbide", "design": {"channel": "GaN", "host": "Ca", "guest": "Ti", "share": 0.3, "nitrogen": 0.3}, "what": "one periodic stack of amorphous Ca₀.₇Ti₀.₃O₀.₇₉N₀.₃₄ and GaN(0001), with two interfaces", "formula": "Ca40Ga120Ti17H18N142O50", "method": "Quenched from the melt with the learned potential PET-MAD, and partly relaxed in r²SCAN with the channel's inner planes held. The barriers use this stack's line-up, HSE06 edges for the channel, and dielectric-dependent PBE0 edges for the vibrating glass. The channel is two mirrored halves, whose backs are capped with hydrogen and face each other across a gap.", "check_against_measurements": {"summary": "Barriers for holes were compared with 18 photoemission values from three groups, mostly of simple oxides on GaN. A change of insulator within one group's values was 0.63 eV off, against 1.03 eV for predicting no change, but among the metal oxides alone it was hardly better than predicting no change. Barriers for electrons failed the same check (1.6 eV off, no better than no change), and oxynitrides, the interface's own dipole and the other properties are unchecked.", "properties": {"barrier for holes": {"bar": "missed, with an error in a change of 0.63 eV, where 0.5 was allowed and predicting no change gives 1.03", "least_change_taken_as_resolved": "0.65 eV"}}, "failed": {"barrier for electrons": "an error in a change of 1.63 eV, against a bar of 0.50 and 1.60 for predicting no change"}}, "known_limit": "Against 12 measured cases on GaN and SiC, ten of this method's conduction edges were within about 0.8 eV, as often high as low. MgO's was about 3 eV too low, and that of an oxide of Al and Ti 1.5 eV too high. So a change in the barrier for electrons between insulators was no better than predicting none.", "caveats": ["By our own rule, a cell is partly crystallised if its cations' strongest Bragg peak is over half a perfect crystal's. Glassy ones have 0.15 to 0.4 of it, and some lie between.", "The hybrid's gaps of these glasses can miss those of real films by about 2 eV either way. Silica's is 9.9 eV against a measured 8.9 (Afanas'ev and Stesmans, 2000), and MgO's barriers on GaN are 2.3 eV for holes and 0.1 for electrons, against a measured 1.2 and 2.8 (Supardan and colleagues, 2019)."], "quench_ps": 13.8, "partly_crystallised": false, "strongest_bragg_peak_of_the_cations": 0.229, "barriers_ev": {"electrons": 1.81, "holes": -0.797}, "r2scan_gap_at_one_k_point_ev": 0.798, "largest_force_left_ev_angstrom": 0.092, "structure_from_learned_potential": {"lattice_angstrom": [[9.567, 5.524, 0.0], [-9.567, 5.524, 0.0], [0.0, 0.0, 49.907]], "sites_fractional": [["Ga", 0.9756, 0.4893, 0.562], ["Ga", 0.1716, 0.8339, 0.5641], ["Ga", 0.0006, 0.0059, 0.5541], ["Ga", 0.1684, 0.3464, 0.5634], ["Ga", 0.3294, 0.6686, 0.5522], ["Ga", 0.3244, 0.166, 0.5653], ["Ga", 0.5055, 0.5, 0.5648], ["Ga", 0.6597, 0.8298, 0.5624], ["Ga", 0.5065, 0.0131, 0.5638], ["Ga", 0.6943, 0.35, 0.5622], ["Ga", 0.8375, 0.6847, 0.5632], ["Ga", 0.8355, 0.1673, 0.5633], ["N", 0.1562, 0.6599, 0.5496], ["N", 0.3355, 0.0042, 0.5511], ["N", 0.1676, 0.1782, 0.5493], ["N", 0.3404, 0.5047, 0.549], ["N", 0.4973, 0.8409, 0.5492], ["N", 0.504, 0.3307, 0.5528], ["N", 0.6637, 0.6681, 0.5498], ["N", 0.8271, 0.9937, 0.5479], ["N", 0.6715, 0.1704, 0.5491], ["N", 0.8347, 0.5233, 0.5462], ["N", 0.0112, 0.8427, 0.5489], ["N", 0.9997, 0.3341, 0.549], ["Ga", 0.1615, 0.6654, 0.5095], ["Ga", 0.334, 0.0009, 0.5113], ["Ga", 0.1693, 0.1701, 0.5096], ["Ga", 0.3347, 0.4976, 0.5094], ["Ga", 0.5029, 0.8375, 0.5092], ["Ga", 0.5014, 0.3328, 0.5119], ["Ga", 0.6666, 0.6661, 0.5107], ["Ga", 0.8308, 0.9996, 0.509], ["Ga", 0.6674, 0.1674, 0.5104], ["Ga", 0.8329, 0.5023, 0.5089], ["Ga", 0.0005, 0.8314, 0.5096], ["Ga", 0.9998, 0.333, 0.5104], ["N", 0.0, 0.5, 0.4973], ["N", 0.1667, 0.8333, 0.4973], ["N", 0.0, 0.0, 0.4973], ["N", 0.1667, 0.3333, 0.4973], ["N", 0.3333, 0.6667, 0.4973], ["N", 0.3333, 0.1667, 0.4973], ["N", 0.5, 0.5, 0.4973], ["N", 0.6667, 0.8333, 0.4973], ["N", 0.5, 0.0, 0.4973], ["N", 0.6667, 0.3333, 0.4973], ["N", 0.8333, 0.6667, 0.4973], ["N", 0.8333, 0.1667, 0.4973], ["Ga", 0.0, 0.5, 0.4581], ["Ga", 0.1667, 0.8333, 0.4581], ["Ga", 0.0, 0.0, 0.4581], ["Ga", 0.1667, 0.3333, 0.4581], ["Ga", 0.3333, 0.6667, 0.4581], ["Ga", 0.3333, 0.1667, 0.4581], ["Ga", 0.5, 0.5, 0.4581], ["Ga", 0.6667, 0.8333, 0.4581], ["Ga", 0.5, 0.0, 0.4581], ["Ga", 0.6667, 0.3333, 0.4581], ["Ga", 0.8333, 0.6667, 0.4581], ["Ga", 0.8333, 0.1667, 0.4581], ["N", 0.1667, 0.6667, 0.4453], ["N", 0.3333, 1.0, 0.4453], ["N", 0.1667, 0.1667, 0.4453], ["N", 0.3333, 0.5, 0.4453], ["N", 0.5, 0.8333, 0.4453], ["N", 0.5, 0.3333, 0.4453], ["N", 0.6667, 0.6667, 0.4453], ["N", 0.8333, 1.0, 0.4453], ["N", 0.6667, 0.1667, 0.4453], ["N", 0.8333, 0.5, 0.4453], ["N", 0.0, 0.8333, 0.4453], ["N", 1.0, 0.3333, 0.4453], ["Ga", 0.1667, 0.6667, 0.4061], ["Ga", 0.3333, 1.0, 0.4061], ["Ga", 0.1667, 0.1667, 0.4061], ["Ga", 0.3333, 0.5, 0.4061], ["Ga", 0.5, 0.8333, 0.4061], ["Ga", 0.5, 0.3333, 0.4061], ["Ga", 0.6667, 0.6667, 0.4061], ["Ga", 0.8333, 1.0, 0.4061], ["Ga", 0.6667, 0.1667, 0.4061], ["Ga", 0.8333, 0.5, 0.4061], ["Ga", 0.0, 0.8333, 0.4061], ["Ga", 1.0, 0.3333, 0.4061], ["N", 0.0, 0.5, 0.3933], ["N", 0.1667, 0.8333, 0.3933], ["N", 0.0, 0.0, 0.3933], ["N", 0.1667, 0.3333, 0.3933], ["N", 0.3333, 0.6667, 0.3933], ["N", 0.3333, 0.1667, 0.3933], ["N", 0.5, 0.5, 0.3933], ["N", 0.6667, 0.8333, 0.3933], ["N", 0.5, 0.0, 0.3933], ["N", 0.6667, 0.3333, 0.3933], ["N", 0.8333, 0.6667, 0.3933], ["N", 0.8333, 0.1667, 0.3933], ["Ga", 0.0, 0.5, 0.354], ["Ga", 0.1667, 0.8333, 0.354], ["Ga", 0.0, 0.0, 0.354], ["Ga", 0.1667, 0.3333, 0.354], ["Ga", 0.3333, 0.6667, 0.354], ["Ga", 0.3333, 0.1667, 0.354], ["Ga", 0.5, 0.5, 0.354], ["Ga", 0.6667, 0.8333, 0.354], ["Ga", 0.5, 0.0, 0.354], ["Ga", 0.6667, 0.3333, 0.354], ["Ga", 0.8333, 0.6667, 0.354], ["Ga", 0.8333, 0.1667, 0.354], ["N", 0.1667, 0.6667, 0.3412], ["N", 0.3333, 1.0, 0.3412], ["N", 0.1667, 0.1667, 0.3412], ["N", 0.3333, 0.5, 0.3412], ["N", 0.5, 0.8333, 0.3412], ["N", 0.5, 0.3333, 0.3412], ["N", 0.6667, 0.6667, 0.3412], ["N", 0.8333, 1.0, 0.3412], ["N", 0.6667, 0.1667, 0.3412], ["N", 0.8333, 0.5, 0.3412], ["N", 0.0, 0.8333, 0.3412], ["N", 1.0, 0.3333, 0.3412], ["H", 0.3333, 1.0, 0.3208], ["H", 0.1667, 0.1667, 0.3208], ["H", 0.3333, 0.5, 0.3208], ["H", 0.5, 0.8333, 0.3208], ["H", 0.6667, 0.6667, 0.3208], ["H", 0.6667, 0.1667, 0.3208], ["H", 0.8333, 0.5, 0.3208], ["H", 0.0, 0.8333, 0.3208], ["H", 1.0, 0.3333, 0.3208], ["Ga", 0.9978, 0.4951, 0.9987], ["Ga", 0.1736, 0.8332, 0.0068], ["Ga", 0.0026, 0.9982, 0.997], ["Ga", 0.1642, 0.3348, 0.0], ["Ga", 0.3564, 0.6656, 0.001], ["Ga", 0.3361, 0.1707, 0.9976], ["Ga", 0.5028, 0.5186, 0.9996], ["Ga", 0.6512, 0.8175, 0.0012], ["Ga", 0.5079, 0.9997, 0.9993], ["Ga", 0.6653, 0.3275, 0.9997], ["Ga", 0.8368, 0.6662, 0.9992], ["Ga", 0.8358, 0.16, 0.9996], ["N", 0.1753, 0.6634, 0.0099], ["N", 0.3392, 0.0046, 0.0119], ["N", 0.1676, 0.167, 0.0112], ["N", 0.3292, 0.4925, 0.0148], ["N", 0.5005, 0.8383, 0.0156], ["N", 0.5006, 0.3409, 0.0106], ["N", 0.6759, 0.6662, 0.0145], ["N", 0.8299, 0.9884, 0.0116], ["N", 0.6704, 0.164, 0.0137], ["N", 0.8347, 0.4988, 0.0121], ["N", 0.0051, 0.8327, 0.0125], ["N", 0.9977, 0.3309, 0.013], ["Ga", 0.1677, 0.6638, 0.0521], ["Ga", 0.3368, 0.0033, 0.0523], ["Ga", 0.1669, 0.1668, 0.051], ["Ga", 0.3328, 0.4982, 0.053], ["Ga", 0.5006, 0.8348, 0.0534], ["Ga", 0.5003, 0.3351, 0.0509], ["Ga", 0.6677, 0.6663, 0.0527], ["Ga", 0.8327, 0.9984, 0.0512], ["Ga", 0.6677, 0.1663, 0.0521], ["Ga", 0.833, 0.4996, 0.0515], ["Ga", 0.9982, 0.8335, 0.0523], ["Ga", 0.9994, 0.3325, 0.0519], ["N", 0.0, 0.5, 0.0649], ["N", 0.1667, 0.8333, 0.0649], ["N", 0.0, 0.0, 0.0649], ["N", 0.1667, 0.3333, 0.0649], ["N", 0.3333, 0.6667, 0.0649], ["N", 0.3333, 0.1667, 0.0649], ["N", 0.5, 0.5, 0.0649], ["N", 0.6667, 0.8333, 0.0649], ["N", 0.5, 0.0, 0.0649], ["N", 0.6667, 0.3333, 0.0649], ["N", 0.8333, 0.6667, 0.0649], ["N", 0.8333, 0.1667, 0.0649], ["Ga", 0.0, 0.5, 0.1041], ["Ga", 0.1667, 0.8333, 0.1041], ["Ga", 0.0, 0.0, 0.1041], ["Ga", 0.1667, 0.3333, 0.1041], ["Ga", 0.3333, 0.6667, 0.1041], ["Ga", 0.3333, 0.1667, 0.1041], ["Ga", 0.5, 0.5, 0.1041], ["Ga", 0.6667, 0.8333, 0.1041], ["Ga", 0.5, 0.0, 0.1041], ["Ga", 0.6667, 0.3333, 0.1041], ["Ga", 0.8333, 0.6667, 0.1041], ["Ga", 0.8333, 0.1667, 0.1041], ["N", 0.1667, 0.6667, 0.1169], ["N", 0.3333, 1.0, 0.1169], ["N", 0.1667, 0.1667, 0.1169], ["N", 0.3333, 0.5, 0.1169], ["N", 0.5, 0.8333, 0.1169], ["N", 0.5, 0.3333, 0.1169], ["N", 0.6667, 0.6667, 0.1169], ["N", 0.8333, 1.0, 0.1169], ["N", 0.6667, 0.1667, 0.1169], ["N", 0.8333, 0.5, 0.1169], ["N", 0.0, 0.8333, 0.1169], ["N", 1.0, 0.3333, 0.1169], ["Ga", 0.1667, 0.6667, 0.1561], ["Ga", 0.3333, 1.0, 0.1561], ["Ga", 0.1667, 0.1667, 0.1561], ["Ga", 0.3333, 0.5, 0.1561], ["Ga", 0.5, 0.8333, 0.1561], ["Ga", 0.5, 0.3333, 0.1561], ["Ga", 0.6667, 0.6667, 0.1561], ["Ga", 0.8333, 1.0, 0.1561], ["Ga", 0.6667, 0.1667, 0.1561], ["Ga", 0.8333, 0.5, 0.1561], ["Ga", 0.0, 0.8333, 0.1561], ["Ga", 1.0, 0.3333, 0.1561], ["N", 0.0, 0.5, 0.1689], ["N", 0.1667, 0.8333, 0.1689], ["N", 0.0, 0.0, 0.1689], ["N", 0.1667, 0.3333, 0.1689], ["N", 0.3333, 0.6667, 0.1689], ["N", 0.3333, 0.1667, 0.1689], ["N", 0.5, 0.5, 0.1689], ["N", 0.6667, 0.8333, 0.1689], ["N", 0.5, 0.0, 0.1689], ["N", 0.6667, 0.3333, 0.1689], ["N", 0.8333, 0.6667, 0.1689], ["N", 0.8333, 0.1667, 0.1689], ["Ga", 0.0, 0.5, 0.2082], ["Ga", 0.1667, 0.8333, 0.2082], ["Ga", 0.0, 0.0, 0.2082], ["Ga", 0.1667, 0.3333, 0.2082], ["Ga", 0.3333, 0.6667, 0.2082], ["Ga", 0.3333, 0.1667, 0.2082], ["Ga", 0.5, 0.5, 0.2082], ["Ga", 0.6667, 0.8333, 0.2082], ["Ga", 0.5, 0.0, 0.2082], ["Ga", 0.6667, 0.3333, 0.2082], ["Ga", 0.8333, 0.6667, 0.2082], ["Ga", 0.8333, 0.1667, 0.2082], ["N", 0.1667, 0.6667, 0.221], ["N", 0.3333, 1.0, 0.221], ["N", 0.1667, 0.1667, 0.221], ["N", 0.3333, 0.5, 0.221], ["N", 0.5, 0.8333, 0.221], ["N", 0.5, 0.3333, 0.221], ["N", 0.6667, 0.6667, 0.221], ["N", 0.8333, 1.0, 0.221], ["N", 0.6667, 0.1667, 0.221], ["N", 0.8333, 0.5, 0.221], ["N", 0.0, 0.8333, 0.221], ["N", 1.0, 0.3333, 0.221], ["H", 0.3333, 1.0, 0.2414], ["H", 0.1667, 0.1667, 0.2414], ["H", 0.3333, 0.5, 0.2414], ["H", 0.5, 0.8333, 0.2414], ["H", 0.6667, 0.6667, 0.2414], ["H", 0.6667, 0.1667, 0.2414], ["H", 0.8333, 0.5, 0.2414], ["H", 0.0, 0.8333, 0.2414], ["H", 1.0, 0.3333, 0.2414], ["Ca", 0.0246, 0.9131, 0.7573], ["O", 0.885, 0.6293, 0.8254], ["O", 0.0554, 0.207, 0.6504], ["Ca", 0.6159, 0.9052, 0.778], ["O", 0.3535, 0.3037, 0.6886], ["O", 0.459, 0.2152, 0.6441], ["N", 0.1355, 0.6568, 0.7957], ["O", 0.2559, 0.1304, 0.6002], ["O", 0.5059, 0.4887, 0.7396], ["Ca", 0.3985, 0.7465, 0.8183], ["Ti", 0.6975, 0.1634, 0.9473], ["O", 0.9039, 0.3899, 0.7354], ["Ca", 0.0942, 0.3307, 0.7403], ["Ca", 0.9583, 0.5019, 0.8897], ["Ca", 0.8671, 0.0742, 0.8139], ["Ca", 0.1574, 0.4534, 0.6713], ["O", 0.8562, 0.9323, 0.9117], ["N", 0.8388, 0.3936, 0.5906], ["O", 0.4078, 0.9289, 0.7917], ["Ca", 0.7929, 0.7677, 0.8096], ["Ca", 0.8147, 0.5387, 0.7279], ["Ti", 0.8686, 0.1396, 0.663], ["Ca", 0.3321, 0.0068, 0.6228], ["O", 0.3308, 0.5236, 0.8347], ["N", 0.5218, 0.1059, 0.9107], ["O", 0.0623, 0.2213, 0.9182], ["Ti", 0.9302, 0.5842, 0.7917], ["O", 0.0384, 0.7384, 0.8897], ["O", 0.928, 0.6317, 0.6894], ["O", 0.1365, 0.5088, 0.916], ["N", 0.5101, 0.3593, 0.8266], ["N", 0.8079, 0.2688, 0.6568], ["N", 0.8486, 0.1069, 0.5982], ["Ca", 0.1027, 0.7089, 0.8431], ["N", 0.0223, 0.9989, 0.9596], ["O", 0.497, 0.5014, 0.6016], ["N", 0.8749, 0.6658, 0.7673], ["Ti", 0.6968, 0.2038, 0.8917], ["O", 0.7049, 0.6009, 0.9113], ["Ca", 0.6611, 0.2848, 0.622], ["Ti", 0.8518, 0.4671, 0.6659], ["N", 0.8572, 0.1554, 0.9613], ["O", 0.8585, 0.7509, 0.5981], ["O", 0.2612, 0.8791, 0.9327], ["O", 0.1692, 0.377, 0.9634], ["O", 0.093, 0.2015, 0.8327], ["Ti", 0.1143, 0.0418, 0.8343], ["Ca", 0.7213, 0.2079, 0.7074], ["N", 0.7584, 0.9661, 0.6461], ["Ca", 0.4477, 0.2667, 0.8712], ["Ca", 0.2229, 0.6481, 0.7432], ["N", 0.1532, 0.9581, 0.8028], ["Ca", 0.855, 0.7643, 0.8775], ["N", 0.6957, 0.1054, 0.7502], ["Ti", 0.4941, 0.2579, 0.6813], ["N", 0.5165, 0.9837, 0.9611], ["O", 0.961, 0.2544, 0.7811], ["Ti", 0.9389, 0.0682, 0.9388], ["Ca", 0.2684, 0.5554, 0.8758], ["O", 0.7712, 0.5123, 0.6402], ["O", 0.689, 0.3856, 0.6919], ["O", 0.3653, 0.5327, 0.6513], ["Ca", 0.3263, 0.3235, 0.6295], ["Ca", 0.9743, 0.0014, 0.6209], ["N", 0.5485, 0.6124, 0.7943], ["Ti", 0.0275, 0.3759, 0.9402], ["Ca", 0.3494, 0.2507, 0.7349], ["O", 0.8403, 0.9349, 0.777], ["O", 0.1889, 0.811, 0.6], ["Ti", 0.8822, 0.77, 0.6816], ["Ca", 0.4039, 0.1305, 0.808], ["Ca", 0.6754, 0.6636, 0.6289], ["Ca", 0.3749, 0.7327, 0.939], ["Ca", 0.6013, 0.4294, 0.7791], ["O", 0.7524, 0.1086, 0.8691], ["N", 0.7863, 0.3874, 0.7901], ["O", 0.4605, 0.7411, 0.7491], ["O", 0.6357, 0.9014, 0.8218], ["O", 0.3387, 0.7838, 0.8593], ["N", 0.5025, 0.6722, 0.9739], ["Ti", 0.4953, 0.522, 0.8292], ["Ca", 0.2776, 0.2971, 0.9356], ["O", 0.9849, 0.4897, 0.9612], ["O", 0.2119, 0.857, 0.7493], ["O", 0.0549, 0.4904, 0.8533], ["N", 0.5023, 0.702, 0.9055], ["O", 0.0303, 0.5316, 0.6485], ["Ti", 0.5476, 0.5753, 0.8923], ["Ca", 0.3722, 0.6122, 0.6123], ["Ti", 0.8228, 0.2774, 0.7662], ["O", 0.5389, 0.0402, 0.6023], ["O", 0.6976, 0.6823, 0.6758], ["N", 0.6572, 0.2835, 0.9634], ["Ca", 0.4531, 0.0295, 0.7463], ["N", 0.8328, 0.296, 0.9182], ["Ca", 0.1252, 0.4136, 0.8128], ["O", 0.3446, 0.16, 0.9599], ["Ca", 0.4597, 0.5494, 0.6949], ["O", 0.4533, 0.2089, 0.767], ["O", 0.2365, 0.5078, 0.7113], ["O", 0.2618, 0.0615, 0.858], ["Ca", 0.0321, 0.8199, 0.9369], ["O", 0.388, 0.396, 0.8958], ["O", 0.2569, 0.4799, 0.7698], ["Ca", 0.9804, 0.3436, 0.6171], ["Ca", 0.7722, 0.4764, 0.9395], ["Ti", 0.4438, 0.579, 0.7629], ["O", 0.6054, 0.8067, 0.5989], ["Ti", 0.6833, 0.9876, 0.6148], ["Ca", 0.8475, 0.0136, 0.7355], ["Ti", 0.4119, 0.0485, 0.9432], ["N", 0.4595, 0.1181, 0.7026], ["O", 0.113, 0.1401, 0.7347], ["O", 0.9024, 0.1496, 0.6989], ["Ca", 0.7394, 0.4061, 0.8348], ["Ca", 0.9898, 0.6816, 0.6223], ["Ca", 0.6896, 0.7479, 0.9405], ["Ti", 0.2173, 0.8464, 0.7858], ["Ca", 0.2871, 0.9108, 0.8868], ["O", 0.6964, 0.3527, 0.8767], ["Ca", 0.601, 0.8668, 0.8664], ["Ca", 0.9638, 0.1282, 0.8767], ["N", 0.9356, 0.9351, 0.8456], ["Ca", 0.1045, 0.1015, 0.6911], ["O", 0.9304, 0.8854, 0.71], ["O", 0.8362, 0.6754, 0.9622], ["O", 0.1895, 0.4014, 0.5988], ["O", 0.997, 0.8694, 0.6528], ["N", 0.6178, 0.6398, 0.8569]]}, "structure_after_r2scan": {"lattice_angstrom": [[9.567, 5.524, 0.0], [-9.567, 5.524, 0.0], [0.0, 0.0, 49.907]], "sites_fractional": [["Ga", 0.9743, 0.4864, 0.5626], ["Ga", 0.1682, 0.8296, 0.5645], ["Ga", 0.9993, 0.004, 0.555], ["Ga", 0.1662, 0.3431, 0.5637], ["Ga", 0.329, 0.6676, 0.553], ["Ga", 0.3216, 0.1618, 0.5655], ["Ga", 0.5034, 0.4964, 0.5653], ["Ga", 0.6578, 0.8259, 0.5622], ["Ga", 0.5047, 0.01, 0.5638], ["Ga", 0.6938, 0.3483, 0.5628], ["Ga", 0.835, 0.6814, 0.5636], ["Ga", 0.8328, 0.161, 0.5635], ["N", 0.1553, 0.6574, 0.5497], ["N", 0.3329, 0.0002, 0.5512], ["N", 0.1662, 0.1758, 0.5493], ["N", 0.3388, 0.5028, 0.5494], ["N", 0.4968, 0.8393, 0.549], ["N", 0.5023, 0.3275, 0.5529], ["N", 0.6617, 0.6641, 0.5497], ["N", 0.8254, 0.9897, 0.5477], ["N", 0.6705, 0.1687, 0.5493], ["N", 0.8339, 0.5206, 0.5464], ["N", 0.0084, 0.84, 0.5493], ["N", 0.997, 0.3307, 0.5492], ["Ga", 0.1614, 0.6651, 0.5098], ["Ga", 0.3337, 0.0004, 0.5115], ["Ga", 0.1688, 0.1698, 0.5099], ["Ga", 0.3346, 0.4976, 0.5098], ["Ga", 0.5025, 0.8372, 0.5094], ["Ga", 0.5012, 0.3323, 0.5122], ["Ga", 0.6663, 0.6654, 0.5108], ["Ga", 0.831, 0.9992, 0.5092], ["Ga", 0.6674, 0.1672, 0.5106], ["Ga", 0.8329, 0.5023, 0.5091], ["Ga", 0.0004, 0.8315, 0.51], ["Ga", 0.9995, 0.3327, 0.5106], ["N", 0.0, 0.5, 0.4973], ["N", 0.1667, 0.8333, 0.4973], ["N", 0.0, 0.0, 0.4973], ["N", 0.1667, 0.3333, 0.4973], ["N", 0.3333, 0.6667, 0.4973], ["N", 0.3333, 0.1667, 0.4973], ["N", 0.5, 0.5, 0.4973], ["N", 0.6667, 0.8333, 0.4973], ["N", 0.5, 0.0, 0.4973], ["N", 0.6667, 0.3333, 0.4973], ["N", 0.8333, 0.6667, 0.4973], ["N", 0.8333, 0.1667, 0.4973], ["Ga", 0.0, 0.5, 0.4581], ["Ga", 0.1667, 0.8333, 0.4581], ["Ga", 0.0, 0.0, 0.4581], ["Ga", 0.1667, 0.3333, 0.4581], ["Ga", 0.3333, 0.6667, 0.4581], ["Ga", 0.3333, 0.1667, 0.4581], ["Ga", 0.5, 0.5, 0.4581], ["Ga", 0.6667, 0.8333, 0.4581], ["Ga", 0.5, 0.0, 0.4581], ["Ga", 0.6667, 0.3333, 0.4581], ["Ga", 0.8333, 0.6667, 0.4581], ["Ga", 0.8333, 0.1667, 0.4581], ["N", 0.1667, 0.6667, 0.4453], ["N", 0.3333, 1.0, 0.4453], ["N", 0.1667, 0.1667, 0.4453], ["N", 0.3333, 0.5, 0.4453], ["N", 0.5, 0.8333, 0.4453], ["N", 0.5, 0.3333, 0.4453], ["N", 0.6667, 0.6667, 0.4453], ["N", 0.8333, 1.0, 0.4453], ["N", 0.6667, 0.1667, 0.4453], ["N", 0.8333, 0.5, 0.4453], ["N", 0.0, 0.8333, 0.4453], ["N", 1.0, 0.3333, 0.4453], ["Ga", 0.1667, 0.6667, 0.4061], ["Ga", 0.3333, 1.0, 0.4061], ["Ga", 0.1667, 0.1667, 0.4061], ["Ga", 0.3333, 0.5, 0.4061], ["Ga", 0.5, 0.8333, 0.4061], ["Ga", 0.5, 0.3333, 0.4061], ["Ga", 0.6667, 0.6667, 0.4061], ["Ga", 0.8333, 1.0, 0.4061], ["Ga", 0.6667, 0.1667, 0.4061], ["Ga", 0.8333, 0.5, 0.4061], ["Ga", 0.0, 0.8333, 0.4061], ["Ga", 1.0, 0.3333, 0.4061], ["N", 0.0, 0.5, 0.3933], ["N", 0.1667, 0.8333, 0.3933], ["N", 0.0, 0.0, 0.3933], ["N", 0.1667, 0.3333, 0.3933], ["N", 0.3333, 0.6667, 0.3933], ["N", 0.3333, 0.1667, 0.3933], ["N", 0.5, 0.5, 0.3933], ["N", 0.6667, 0.8333, 0.3933], ["N", 0.5, 0.0, 0.3933], ["N", 0.6667, 0.3333, 0.3933], ["N", 0.8333, 0.6667, 0.3933], ["N", 0.8333, 0.1667, 0.3933], ["Ga", 0.0, 0.5, 0.354], ["Ga", 0.1667, 0.8333, 0.354], ["Ga", 0.0, 0.0, 0.354], ["Ga", 0.1667, 0.3333, 0.354], ["Ga", 0.3333, 0.6667, 0.354], ["Ga", 0.3333, 0.1667, 0.354], ["Ga", 0.5, 0.5, 0.354], ["Ga", 0.6667, 0.8333, 0.354], ["Ga", 0.5, 0.0, 0.354], ["Ga", 0.6667, 0.3333, 0.354], ["Ga", 0.8333, 0.6667, 0.354], ["Ga", 0.8333, 0.1667, 0.354], ["N", 0.1667, 0.6667, 0.3412], ["N", 0.3333, 1.0, 0.3412], ["N", 0.1667, 0.1667, 0.3412], ["N", 0.3333, 0.5, 0.3412], ["N", 0.5, 0.8333, 0.3412], ["N", 0.5, 0.3333, 0.3412], ["N", 0.6667, 0.6667, 0.3412], ["N", 0.8333, 1.0, 0.3412], ["N", 0.6667, 0.1667, 0.3412], ["N", 0.8333, 0.5, 0.3412], ["N", 0.0, 0.8333, 0.3412], ["N", 1.0, 0.3333, 0.3412], ["H", 0.3333, 1.0, 0.3208], ["H", 0.1667, 0.1667, 0.3208], ["H", 0.3333, 0.5, 0.3208], ["H", 0.5, 0.8333, 0.3208], ["H", 0.6667, 0.6667, 0.3208], ["H", 0.6667, 0.1667, 0.3208], ["H", 0.8333, 0.5, 0.3208], ["H", 0.0, 0.8333, 0.3208], ["H", 1.0, 0.3333, 0.3208], ["Ga", 0.9961, 0.4932, 0.9985], ["Ga", 0.1711, 0.8324, 0.0061], ["Ga", 0.0033, 0.9995, 0.9972], ["Ga", 0.1632, 0.3347, 0.9996], ["Ga", 0.3554, 0.6661, 0.0009], ["Ga", 0.3349, 0.1683, 0.9978], ["Ga", 0.4999, 0.5178, 0.9996], ["Ga", 0.6492, 0.8164, 0.0008], ["Ga", 0.504, 0.9991, 1.0], ["Ga", 0.6651, 0.3288, 0.9998], ["Ga", 0.8344, 0.6659, 0.9988], ["Ga", 0.8329, 0.159, 0.9999], ["N", 0.1737, 0.6631, 0.0099], ["N", 0.3361, 0.0031, 0.0127], ["N", 0.1678, 0.1677, 0.0115], ["N", 0.3269, 0.4921, 0.0149], ["N", 0.5001, 0.838, 0.0157], ["N", 0.4989, 0.34, 0.0107], ["N", 0.6736, 0.6655, 0.0144], ["N", 0.8291, 0.9875, 0.0116], ["N", 0.6683, 0.1638, 0.0139], ["N", 0.835, 0.5, 0.0122], ["N", 0.0031, 0.8322, 0.0123], ["N", 0.9966, 0.3299, 0.013], ["Ga", 0.1676, 0.6638, 0.0517], ["Ga", 0.336, 0.0027, 0.0523], ["Ga", 0.1671, 0.1672, 0.0509], ["Ga", 0.3324, 0.498, 0.0529], ["Ga", 0.5007, 0.8348, 0.0534], ["Ga", 0.4998, 0.3351, 0.0507], ["Ga", 0.6676, 0.6664, 0.0525], ["Ga", 0.8324, 0.9979, 0.051], ["Ga", 0.6674, 0.1663, 0.0521], ["Ga", 0.8331, 0.5, 0.0513], ["Ga", 0.998, 0.8334, 0.052], ["Ga", 0.9995, 0.3325, 0.0518], ["N", 0.0, 0.5, 0.0649], ["N", 0.1667, 0.8333, 0.0649], ["N", 0.0, 0.0, 0.0649], ["N", 0.1667, 0.3333, 0.0649], ["N", 0.3333, 0.6667, 0.0649], ["N", 0.3333, 0.1667, 0.0649], ["N", 0.5, 0.5, 0.0649], ["N", 0.6667, 0.8333, 0.0649], ["N", 0.5, 0.0, 0.0649], ["N", 0.6667, 0.3333, 0.0649], ["N", 0.8333, 0.6667, 0.0649], ["N", 0.8333, 0.1667, 0.0649], ["Ga", 0.0, 0.5, 0.1041], ["Ga", 0.1667, 0.8333, 0.1041], ["Ga", 0.0, 0.0, 0.1041], ["Ga", 0.1667, 0.3333, 0.1041], ["Ga", 0.3333, 0.6667, 0.1041], ["Ga", 0.3333, 0.1667, 0.1041], ["Ga", 0.5, 0.5, 0.1041], ["Ga", 0.6667, 0.8333, 0.1041], ["Ga", 0.5, 0.0, 0.1041], ["Ga", 0.6667, 0.3333, 0.1041], ["Ga", 0.8333, 0.6667, 0.1041], ["Ga", 0.8333, 0.1667, 0.1041], ["N", 0.1667, 0.6667, 0.1169], ["N", 0.3333, 1.0, 0.1169], ["N", 0.1667, 0.1667, 0.1169], ["N", 0.3333, 0.5, 0.1169], ["N", 0.5, 0.8333, 0.1169], ["N", 0.5, 0.3333, 0.1169], ["N", 0.6667, 0.6667, 0.1169], ["N", 0.8333, 1.0, 0.1169], ["N", 0.6667, 0.1667, 0.1169], ["N", 0.8333, 0.5, 0.1169], ["N", 0.0, 0.8333, 0.1169], ["N", 1.0, 0.3333, 0.1169], ["Ga", 0.1667, 0.6667, 0.1561], ["Ga", 0.3333, 1.0, 0.1561], ["Ga", 0.1667, 0.1667, 0.1561], ["Ga", 0.3333, 0.5, 0.1561], ["Ga", 0.5, 0.8333, 0.1561], ["Ga", 0.5, 0.3333, 0.1561], ["Ga", 0.6667, 0.6667, 0.1561], ["Ga", 0.8333, 1.0, 0.1561], ["Ga", 0.6667, 0.1667, 0.1561], ["Ga", 0.8333, 0.5, 0.1561], ["Ga", 0.0, 0.8333, 0.1561], ["Ga", 1.0, 0.3333, 0.1561], ["N", 0.0, 0.5, 0.1689], ["N", 0.1667, 0.8333, 0.1689], ["N", 0.0, 0.0, 0.1689], ["N", 0.1667, 0.3333, 0.1689], ["N", 0.3333, 0.6667, 0.1689], ["N", 0.3333, 0.1667, 0.1689], ["N", 0.5, 0.5, 0.1689], ["N", 0.6667, 0.8333, 0.1689], ["N", 0.5, 0.0, 0.1689], ["N", 0.6667, 0.3333, 0.1689], ["N", 0.8333, 0.6667, 0.1689], ["N", 0.8333, 0.1667, 0.1689], ["Ga", 0.0, 0.5, 0.2082], ["Ga", 0.1667, 0.8333, 0.2082], ["Ga", 0.0, 0.0, 0.2082], ["Ga", 0.1667, 0.3333, 0.2082], ["Ga", 0.3333, 0.6667, 0.2082], ["Ga", 0.3333, 0.1667, 0.2082], ["Ga", 0.5, 0.5, 0.2082], ["Ga", 0.6667, 0.8333, 0.2082], ["Ga", 0.5, 0.0, 0.2082], ["Ga", 0.6667, 0.3333, 0.2082], ["Ga", 0.8333, 0.6667, 0.2082], ["Ga", 0.8333, 0.1667, 0.2082], ["N", 0.1667, 0.6667, 0.221], ["N", 0.3333, 1.0, 0.221], ["N", 0.1667, 0.1667, 0.221], ["N", 0.3333, 0.5, 0.221], ["N", 0.5, 0.8333, 0.221], ["N", 0.5, 0.3333, 0.221], ["N", 0.6667, 0.6667, 0.221], ["N", 0.8333, 1.0, 0.221], ["N", 0.6667, 0.1667, 0.221], ["N", 0.8333, 0.5, 0.221], ["N", 0.0, 0.8333, 0.221], ["N", 1.0, 0.3333, 0.221], ["H", 0.3333, 1.0, 0.2414], ["H", 0.1667, 0.1667, 0.2414], ["H", 0.3333, 0.5, 0.2414], ["H", 0.5, 0.8333, 0.2414], ["H", 0.6667, 0.6667, 0.2414], ["H", 0.6667, 0.1667, 0.2414], ["H", 0.8333, 0.5, 0.2414], ["H", 0.0, 0.8333, 0.2414], ["H", 1.0, 0.3333, 0.2414], ["Ca", 0.0071, 0.8838, 0.7569], ["O", 0.8573, 0.5881, 0.8265], ["O", 0.0426, 0.1902, 0.65], ["Ca", 0.5939, 0.8785, 0.7775], ["O", 0.3381, 0.2852, 0.6874], ["O", 0.4493, 0.1993, 0.6439], ["N", 0.1121, 0.6188, 0.7952], ["O", 0.2498, 0.1203, 0.6], ["O", 0.4919, 0.4569, 0.7395], ["Ca", 0.3795, 0.7065, 0.8173], ["Ti", 0.6824, 0.1584, 0.9484], ["O", 0.8839, 0.3583, 0.7344], ["Ca", 0.0764, 0.3028, 0.7396], ["Ca", 0.9423, 0.4698, 0.8882], ["Ca", 0.8475, 0.0375, 0.8131], ["Ca", 0.1468, 0.4358, 0.6715], ["O", 0.8468, 0.9126, 0.9153], ["N", 0.8381, 0.3961, 0.5916], ["O", 0.3827, 0.892, 0.7921], ["Ca", 0.7698, 0.7313, 0.8068], ["Ca", 0.7916, 0.5072, 0.7294], ["Ti", 0.8561, 0.122, 0.6626], ["Ca", 0.3254, 0.9947, 0.6227], ["O", 0.3051, 0.4792, 0.8337], ["N", 0.5101, 0.0918, 0.9118], ["O", 0.0416, 0.2045, 0.9181], ["Ti", 0.9066, 0.5508, 0.7918], ["O", 0.0178, 0.702, 0.8877], ["O", 0.9097, 0.6073, 0.6914], ["O", 0.1236, 0.4907, 0.9152], ["N", 0.4911, 0.3201, 0.8273], ["N", 0.796, 0.2506, 0.6564], ["N", 0.8434, 0.0991, 0.5982], ["Ca", 0.0851, 0.6682, 0.8417], ["N", 0.0284, 0.008, 0.9599], ["O", 0.4912, 0.492, 0.602], ["N", 0.8586, 0.6401, 0.7681], ["Ti", 0.6825, 0.1799, 0.8924], ["O", 0.688, 0.5793, 0.9107], ["Ca", 0.6527, 0.277, 0.6222], ["Ti", 0.8394, 0.4505, 0.6668], ["N", 0.8421, 0.1462, 0.9621], ["O", 0.8524, 0.743, 0.5987], ["O", 0.2358, 0.8598, 0.9326], ["O", 0.165, 0.3691, 0.9628], ["O", 0.0687, 0.1604, 0.8325], ["Ti", 0.087, 1.0, 0.8353], ["Ca", 0.6992, 0.179, 0.7066], ["N", 0.7419, 0.9476, 0.6455], ["Ca", 0.4293, 0.2331, 0.8722], ["Ca", 0.207, 0.6186, 0.7437], ["N", 0.1258, 0.915, 0.804], ["Ca", 0.8222, 0.6918, 0.8705], ["N", 0.6717, 0.0755, 0.7492], ["Ti", 0.4775, 0.2379, 0.6813], ["N", 0.5051, 0.9816, 0.9623], ["O", 0.9392, 0.2187, 0.7796], ["Ti", 0.9241, 0.0575, 0.9402], ["Ca", 0.2469, 0.5154, 0.8744], ["O", 0.7614, 0.5009, 0.6413], ["O", 0.6729, 0.3606, 0.6913], ["O", 0.3557, 0.5194, 0.6516], ["Ca", 0.3175, 0.3101, 0.6308], ["Ca", 0.9643, 0.9838, 0.6214], ["N", 0.5268, 0.5729, 0.7946], ["Ti", 0.013, 0.3594, 0.9396], ["Ca", 0.3296, 0.2219, 0.7339], ["O", 0.8186, 0.9026, 0.7762], ["O", 0.1789, 0.7989, 0.6002], ["Ti", 0.8634, 0.7441, 0.6828], ["Ca", 0.373, 0.0911, 0.8088], ["Ca", 0.6675, 0.6555, 0.6302], ["Ca", 0.3314, 0.6777, 0.9379], ["Ca", 0.5719, 0.385, 0.7795], ["O", 0.7306, 0.0742, 0.8712], ["N", 0.7635, 0.3548, 0.7884], ["O", 0.4424, 0.7083, 0.7501], ["O", 0.6153, 0.8697, 0.8213], ["O", 0.3162, 0.7443, 0.8585], ["N", 0.4967, 0.6684, 0.9742], ["Ti", 0.4713, 0.4807, 0.8292], ["Ca", 0.253, 0.2642, 0.936], ["O", 0.984, 0.4817, 0.9614], ["O", 0.1908, 0.8238, 0.749], ["O", 0.0332, 0.4481, 0.852], ["N", 0.4764, 0.6693, 0.9065], ["O", 0.0175, 0.5152, 0.6496], ["Ti", 0.5225, 0.543, 0.8933], ["Ca", 0.3648, 0.6, 0.6128], ["Ti", 0.8027, 0.2456, 0.7648], ["O", 0.5325, 0.0329, 0.602], ["O", 0.6789, 0.6606, 0.6769], ["N", 0.659, 0.2902, 0.9637], ["Ca", 0.4273, 0.9994, 0.7459], ["N", 0.8207, 0.2792, 0.9188], ["Ca", 0.1031, 0.3723, 0.8117], ["O", 0.3398, 0.1474, 0.9606], ["Ca", 0.4467, 0.5293, 0.6956], ["O", 0.4169, 0.169, 0.7676], ["O", 0.2223, 0.4829, 0.7114], ["O", 0.2367, 0.0275, 0.8593], ["Ca", 0.0048, 0.82, 0.9327], ["O", 0.367, 0.3619, 0.8966], ["O", 0.2397, 0.445, 0.7696], ["Ca", 0.973, 0.332, 0.6178], ["Ca", 0.7774, 0.4776, 0.9388], ["Ti", 0.4269, 0.545, 0.7629], ["O", 0.5986, 0.7971, 0.5982], ["Ti", 0.6753, 0.9771, 0.6143], ["Ca", 0.8301, 0.9885, 0.7356], ["Ti", 0.3907, 0.0259, 0.9427], ["N", 0.439, 0.0996, 0.7033], ["O", 0.0941, 0.1121, 0.7339], ["O", 0.8842, 0.1217, 0.6983], ["Ca", 0.72, 0.3558, 0.8334], ["Ca", 0.977, 0.662, 0.6224], ["Ca", 0.6659, 0.7287, 0.9388], ["Ti", 0.1929, 0.8089, 0.7856], ["Ca", 0.2582, 0.8696, 0.886], ["O", 0.6877, 0.3289, 0.8761], ["Ca", 0.5788, 0.8317, 0.8658], ["Ca", 0.9388, 0.0852, 0.8771], ["N", 0.9076, 0.8937, 0.8465], ["Ca", 0.0824, 0.0718, 0.6907], ["O", 0.9103, 0.8585, 0.711], ["O", 0.8291, 0.6741, 0.9619], ["O", 0.183, 0.3932, 0.5991], ["O", 0.9769, 0.8492, 0.6542], ["N", 0.5818, 0.6018, 0.8575]]}, "definitions": "The barrier for holes is the channel's valence edge less the insulator's, and that for electrons is the insulator's conduction edge less the channel's. By our own rule, the glass's valence edge passes over one filled level for every 20 anions, which in oxides usually puts it 0.2 to 0.7 eV under the highest, and with nitrogen can put it further. Its conduction edge passes over up to as many empty levels that are spread over fewer than ten atoms.", "run_times": ["r²SCAN and HSE06 on the channel's crystal (4 atoms): 11 s on 16 vCPUs (Intel Xeon).", "melt, quench and vibrations of the glass with PET-MAD, 6 runs (113 atoms): 1,078 to 2,360 s each on 4 vCPUs (AMD EPYC, Intel Xeon).", "r²SCAN relaxation of the glass in the DFT code, 6 runs (113 atoms): 235 to 1,041 s each on 16 vCPUs (Intel Xeon).", "levels of the glass in the DFT code, once with HSE06 and twice with dielectric-dependent PBE0, 6 runs (113 atoms): 518 to 811 s each on 16 vCPUs (Intel Xeon).", "melt and quench of the insulator on the channel with PET-MAD, 10 runs (297 atoms): 573 to 1,589 s each on 16 vCPUs (AMD EPYC, Intel Xeon).", "r²SCAN relaxation of the stack in the DFT code, 10 runs (387 atoms): 512 to 1,452 s each on 16 vCPUs (Intel Xeon)."]}